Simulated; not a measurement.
{"formula": "Ag2RuF6", "space_group": "P4/mnc", "property": "band gap and magnetic moments under pressure", "method": {"name": "r²SCAN, from cells of slightly less and more volume with the shape and atoms relaxed, at 0 K", "program": "dft", "known_error": "In our tests of r²SCAN on nine mostly stiff crystals without moments, the gap's dE/d ln V was on average 1.0 eV from the measured one and its dE/dP 7 meV per GPa, though a soft crystal's error per GPa can be many times that, and those tests say nothing of a magnet's slopes."}, "notes": ["The remaining notes are on the crystal's structure and ground state.", "r²SCAN can choose the wrong magnetic order, or give one to a crystal that really has none."], "caution": "Some of these results are doubtful; see the notes after them.", "structure": {"cell": {"a": 5.857, "c": 7.698}, "sites": [["Ag", "4d", 0, 0.5, 0.25], ["Ru", "2a", 0, 0, 0], ["F", "4e", 0, 0, 0.244], ["F", "8h", 0.1482, 0.2989, 0]], "relaxed_in": "r²SCAN", "starting_structure": "a calculated one from the Alexandria database"}, "values": {"gap_slope_with_pressure_meV_per_GPa": -45.5, "gap_slope_with_log_volume_eV": 0.68, "least_direct_gap_slope_with_log_volume_eV": 0.59, "log_moment_slope_with_log_volume": 0.01, "hydrostatic_bulk_modulus_GPa": 15.0}, "ground_state": {"method": "r²SCAN", "program": "dft", "energy_above_hull_meV_per_atom": 32, "band_gap_eV": 0.68, "magnetic_order": "antiferromagnetic"}, "notes_on_the_results": {"notes": ["With 2% less and more volume (steps of 0.02 in ln V), and the shape and atoms relaxed, in the same magnetic order, the pressure changes by +0.34 and −0.26 GPa, which is a bulk modulus of 15.0 GPa. Each 1% of volume changes a by 0.49% and c by 0.01%.", "The r²SCAN gap changes by −14 meV when squeezed and by +13 meV when stretched, so dE/d ln V is 0.68 eV and dE/dP is −45.5 meV per GPa.", "The least direct gap changes by −12 meV when squeezed and by +11 meV when stretched, so its dE/d ln V is 0.59 eV and its dE/dP is −39.0 meV per GPa.", "The integral of the spin density's size, which is 0.23 μB per atom, changes by −0.03% when squeezed and by +0.01% when stretched, so d ln m/d ln V is 0.01.", "A small strain leads to a lower energy, so the structure may be unstable, and these results are for it with its symmetry kept.", "A slope of under 1 eV in the volume is within the method's error, so even its sign is unsure.", "The remaining notes are on the crystal's structure and ground state.", "The crystal lies 32 meV per atom above another structure of this formula, one from OQMD in space group P4_2/mnm.", "Without a U, the gap in r²SCAN of a compound with moments on an open d shell can be several times too narrow.", "The ground state leaves out spin–orbit coupling, which is strong on Ru, and can change or remove the moments, and with them the order and any gap."]}, "run_times": {"this_property": ["r²SCAN relaxation in a fixed cell, 5 runs (18 atoms, 150 k-points, spin-polarised): from 17 s (4 steps) to 32 s (5 steps) on 16 vCPUs, summing to 2.0 min.", "r²SCAN single point with band energies, 3 runs (18 atoms, 150 k-points, spin-polarised): from 24 s to 35 s (both of those: bands at 17 k-points) on 16 vCPUs, summing to 86 s.", "Together these used 55 vCPU-minutes."]}}